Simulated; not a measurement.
{"material": "amorphous Si₀.₈Ga₀.₂O₁.₆₃N₀.₁₈ on GaSb", "family": "amorphous insulators on silicon, germanium and other cubic channels", "design": {"channel": "GaSb", "host": "Si", "guest": "Ga", "share": 0.2, "nitrogen": 0.1}, "what": "one periodic stack of amorphous Si₀.₈Ga₀.₂O₁.₆₃N₀.₁₈ and GaSb(001), with two interfaces", "formula": "Ga61N13O116Sb40Si52", "method": "A stack is periodic, with two abrupt interfaces on GaSb(001), and has no native oxide, interlayer, hydrogen or fixed charge. Both of the channel's faces end in Ga. The insulator has just enough extra anions to take the electrons of the faces' cut bonds. The insulator was melted and quenched between the faces by the learned potential PET-MAD, with every mass set to 25 u, under restraints that keep the channel whole, its back bonds free of anions, the anions apart and the film unpolarised. Then r²SCAN relaxed it for up to about eight steps at one k-point, with the channel's inner planes held, and lined up the two sides by the potentials at their atoms. The insulator's edges are medians over 6 cells of the glass alone, which PET-MAD quenched and r²SCAN relaxed. They are from PBE0 with 1/ε∞ of exact exchange, in one snapshot of PET-MAD's zero-point and 300 K vibrations. The channel's edges are HSE06's at r²SCAN's lattice, with the valence edge raised as spin–orbit coupling raises r²SCAN's. The code is our DFT code, but for the channel's lattice and spin–orbit shift and the glass's ε∞, which are VASP's.", "check_against_measurements": {"summary": "This method failed its check, against internal photoemission from one group on 12 channels and photoemission from seven groups on silicon. Between channels, a change in the insulator's conduction edge over the channel's valence edge was 0.68 eV off (root mean square), where 0.5 was allowed and predicting no change gives 0.70. A change of insulator was 0.69 eV off for electrons, against 0.64, and 0.87 for holes, against 0.92. Without silica, both were about twice as far off as predicting no change. Against internal photoemission, the conduction edges of insulators other than silica lay 0.5 eV too low on silicon, on average, and 0.5 eV too high on germanium. Barriers for holes were 0.7 eV too high on average, and Al₂O₃'s and HfO₂'s on silicon 0.9 to 2.3 eV too high. Nine of the alloy channels weren't compared, SiGe among them. The channel's gap, which the barrier for electrons subtracts, is unchecked, as are the density, the permittivity and the bonds.", "properties": {}}, "caveats": ["The potential feels no long-range field, and it sets where the ions near the interface end up, and so the interface's dipole. Melting eight pairs again in r²SCAN moved their mean barriers by up to 0.7 eV, and the standard errors leave that out.", "A stack has a gap if r²SCAN gives it over 0.3 eV at its one k-point. The others are averaged in, and the mean is unsound if they are the majority.", "By our own rule, a cell is partly crystallised if its cations' strongest Bragg peak is over half a perfect crystal's. Glassy ones have 0.15 to 0.4 of it, and some lie between.", "The hybrid's gaps of these glasses can miss those of real films by about 2 eV either way. Silica's is 9.9 eV against a measured 8.9 (Afanas'ev and Stesmans, 2000)."], "this_stack": {"electron_barrier_ev": 2.384, "hole_barrier_ev": 4.839, "r2scan_gap_at_one_k_point_ev": 1.079}, "mean_of_all_stacks": {"electron_barrier_ev": 3.12, "hole_barrier_ev": 4.104, "percent_with_a_gap": 50.0}, "partly_crystallised": false, "strongest_bragg_peak_of_the_cations": 0.181, "mean_atom_of_the_channel_faces": {"bonds_to_insulator_anions": 1.812, "bonds_to_insulator_cations": 0.062, "bonds_along_the_face": 0.0, "share_with_under_four_bonds": 0.25}, "largest_force_left_ev_angstrom": 0.115, "quench_ps": 13.8, "structure_from_learned_potential": {"lattice_angstrom": [[12.272, 0.0, 0.0], [0.0, 12.272, 0.0], [0.0, 0.0, 34.96]], "sites_fractional": [["Ga", 0.0703, 0.0483, 0.4348], ["Ga", 0.2341, 0.2451, 0.4258], ["Ga", 0.9941, 0.54, 0.4393], ["Ga", 0.2771, 0.7761, 0.4513], ["Ga", 0.4813, 0.9747, 0.4431], ["Ga", 0.7498, 0.2452, 0.4242], ["Ga", 0.5274, 0.5126, 0.4545], ["Ga", 0.7141, 0.7379, 0.4441], ["Sb", 0.1209, 0.4015, 0.3951], ["Sb", 0.3868, 0.1247, 0.3956], ["Sb", 0.1333, 0.8667, 0.4005], ["Sb", 0.3835, 0.6261, 0.405], ["Sb", 0.6193, 0.3887, 0.3959], ["Sb", 0.8972, 0.1225, 0.3936], ["Sb", 0.6219, 0.878, 0.3956], ["Sb", 0.8544, 0.6277, 0.3921], ["Ga", 0.0085, 0.2601, 0.3506], ["Ga", 0.2515, 0.9982, 0.3533], ["Ga", 0.9949, 0.748, 0.3533], ["Ga", 0.2617, 0.5099, 0.3533], ["Ga", 0.5028, 0.2531, 0.3513], ["Ga", 0.7535, 0.9989, 0.3521], ["Ga", 0.497, 0.7479, 0.3538], ["Ga", 0.7485, 0.4977, 0.3489], ["Sb", 0.125, 0.125, 0.3072], ["Sb", 0.375, 0.375, 0.3072], ["Sb", 0.125, 0.625, 0.3072], ["Sb", 0.375, 0.875, 0.3072], ["Sb", 0.625, 0.125, 0.3072], ["Sb", 0.875, 0.375, 0.3072], ["Sb", 0.625, 0.625, 0.3072], ["Sb", 0.875, 0.875, 0.3072], ["Ga", 0.0, 0.0, 0.2633], ["Ga", 0.25, 0.25, 0.2633], ["Ga", 0.0, 0.5, 0.2633], ["Ga", 0.25, 0.75, 0.2633], ["Ga", 0.5, 0.0, 0.2633], ["Ga", 0.75, 0.25, 0.2633], ["Ga", 0.5, 0.5, 0.2633], ["Ga", 0.75, 0.75, 0.2633], ["Sb", 0.125, 0.375, 0.2194], ["Sb", 0.375, 0.125, 0.2194], ["Sb", 0.125, 0.875, 0.2194], ["Sb", 0.375, 0.625, 0.2194], ["Sb", 0.625, 0.375, 0.2194], ["Sb", 0.875, 0.125, 0.2194], ["Sb", 0.625, 0.875, 0.2194], ["Sb", 0.875, 0.625, 0.2194], ["Ga", 0.0, 0.25, 0.1755], ["Ga", 0.25, 0.0, 0.1755], ["Ga", 0.0, 0.75, 0.1755], ["Ga", 0.25, 0.5, 0.1755], ["Ga", 0.5, 0.25, 0.1755], ["Ga", 0.75, 0.0, 0.1755], ["Ga", 0.5, 0.75, 0.1755], ["Ga", 0.75, 0.5, 0.1755], ["Sb", 0.125, 0.125, 0.1316], ["Sb", 0.375, 0.375, 0.1316], ["Sb", 0.125, 0.625, 0.1316], ["Sb", 0.375, 0.875, 0.1316], ["Sb", 0.625, 0.125, 0.1316], ["Sb", 0.875, 0.375, 0.1316], ["Sb", 0.625, 0.625, 0.1316], ["Sb", 0.875, 0.875, 0.1316], ["Ga", 0.9978, 0.0047, 0.0874], ["Ga", 0.2422, 0.2589, 0.0888], ["Ga", 0.0044, 0.4964, 0.0865], ["Ga", 0.2471, 0.7554, 0.0885], ["Ga", 0.4944, 0.0036, 0.0881], ["Ga", 0.7484, 0.2563, 0.0862], ["Ga", 0.5068, 0.493, 0.0867], ["Ga", 0.7474, 0.7508, 0.09], ["Sb", 0.1274, 0.376, 0.0395], ["Sb", 0.377, 0.1449, 0.0474], ["Sb", 0.1308, 0.8875, 0.0426], ["Sb", 0.3724, 0.6239, 0.0497], ["Sb", 0.6278, 0.3729, 0.0384], ["Sb", 0.8733, 0.1301, 0.0437], ["Sb", 0.6185, 0.8713, 0.0476], ["Sb", 0.8745, 0.6293, 0.0467], ["Ga", 0.0107, 0.2343, 0.9961], ["Ga", 0.2375, 0.0462, 0.0036], ["Ga", 0.9526, 0.8038, 0.0148], ["Ga", 0.2868, 0.4881, 0.002], ["Ga", 0.4683, 0.2754, 0.9946], ["Ga", 0.7493, 0.988, 0.0065], ["Ga", 0.5165, 0.72, 0.0073], ["Ga", 0.7461, 0.5202, 0.9993], ["Si", 0.2747, 0.8346, 0.869], ["Si", 0.8611, 0.9414, 0.6158], ["Si", 0.4271, 0.4128, 0.841], ["Si", 0.334, 0.0005, 0.5524], ["O", 0.6958, 0.5611, 0.6179], ["Si", 0.409, 0.336, 0.5165], ["O", 0.9144, 0.6158, 0.6102], ["Si", 0.7051, 0.2444, 0.8785], ["O", 0.9331, 0.8198, 0.9185], ["Si", 0.1769, 0.4565, 0.9296], ["O", 0.504, 0.6598, 0.7188], ["O", 0.3459, 0.7728, 0.8349], ["Si", 0.5309, 0.1185, 0.5253], ["O", 0.2466, 0.5385, 0.9551], ["Ga", 0.2372, 0.1019, 0.6224], ["O", 0.546, 0.4661, 0.8497], ["Si", 0.6397, 0.8387, 0.8806], ["O", 0.873, 0.5309, 0.6683], ["O", 0.9763, 0.4377, 0.5519], ["Si", 0.3365, 0.3383, 0.6865], ["Si", 0.1509, 0.4387, 0.6416], ["N", 0.9531, 0.0458, 0.9287], ["Si", 0.4947, 0.3778, 0.7582], ["O", 0.79, 0.902, 0.7898], ["Si", 0.2094, 0.175, 0.5032], ["O", 0.0025, 0.3796, 0.703], ["N", 0.585, 0.2713, 0.7598], ["O", 0.0483, 0.3736, 0.6227], ["O", 0.1554, 0.294, 0.7547], ["Si", 0.2044, 0.4902, 0.8414], ["O", 0.7324, 0.9637, 0.6214], ["O", 0.6791, 0.3589, 0.8988], ["Ga", 0.6972, 0.3785, 0.7443], ["N", 0.126, 0.5887, 0.8201], ["O", 0.4209, 0.059, 0.7359], ["Si", 0.9248, 0.0828, 0.7298], ["O", 0.3491, 0.8872, 0.9023], ["O", 0.9232, 0.213, 0.7346], ["O", 0.2103, 0.0399, 0.7239], ["O", 0.6457, 0.0425, 0.972], ["O", 0.3621, 0.8773, 0.5405], ["Si", 0.5898, 0.6565, 0.9405], ["O", 0.402, 0.3121, 0.8683], ["Si", 0.8914, 0.7744, 0.8771], ["O", 0.9951, 0.0404, 0.5392], ["O", 0.1215, 0.1323, 0.972], ["Ga", 0.6594, 0.9442, 0.5172], ["Si", 0.982, 0.1242, 0.6492], ["N", 0.8715, 0.902, 0.9879], ["O", 0.1569, 0.5123, 0.886], ["O", 0.9979, 0.701, 0.6814], ["O", 0.6524, 0.7676, 0.6182], ["Ga", 0.8937, 0.314, 0.8202], ["O", 0.4988, 0.2388, 0.5126], ["O", 0.6388, 0.8242, 0.487], ["N", 0.7693, 0.8313, 0.8621], ["Si", 0.7346, 0.5836, 0.515], ["O", 0.3165, 0.2078, 0.6938], ["O", 0.2933, 0.218, 0.599], ["O", 0.2375, 0.9458, 0.8429], ["O", 0.3338, 0.5086, 0.8451], ["Si", 0.9626, 0.8251, 0.6882], ["O", 0.8464, 0.7855, 0.4602], ["O", 0.228, 0.3361, 0.9246], ["O", 0.2952, 0.2793, 0.4986], ["O", 0.3512, 0.5866, 0.6464], ["Si", 0.4698, 0.7797, 0.8132], ["O", 0.8074, 0.9854, 0.5105], ["O", 0.93, 0.4712, 0.8217], ["O", 0.9536, 0.2356, 0.5783], ["O", 0.6951, 0.1804, 0.4648], ["O", 0.9121, 0.2343, 0.6589], ["O", 0.8388, 0.2404, 0.8658], ["O", 0.9563, 0.8395, 0.8414], ["Si", 0.4266, 0.9089, 0.6571], ["Si", 0.577, 0.6212, 0.7551], ["O", 0.916, 0.4273, 0.8938], ["Ga", 0.2866, 0.8972, 0.7941], ["Si", 0.6604, 0.2233, 0.7958], ["O", 0.5415, 0.0258, 0.4906], ["O", 0.9003, 0.2086, 0.5077], ["O", 0.7719, 0.3053, 0.7901], ["O", 0.6575, 0.1107, 0.5404], ["Si", 0.6648, 0.028, 0.927], ["O", 0.6526, 0.634, 0.982], ["Si", 0.1158, 0.9546, 0.7369], ["N", 0.6439, 0.6097, 0.4768], ["Si", 0.6392, 0.4756, 0.8818], ["O", 0.5889, 0.9525, 0.8989], ["O", 0.9782, 0.8356, 0.5122], ["O", 0.6613, 0.6474, 0.5501], ["O", 0.7848, 0.3565, 0.7049], ["O", 0.0154, 0.2411, 0.812], ["O", 0.0149, 0.0225, 0.7564], ["O", 0.6474, 0.7448, 0.913], ["O", 0.3408, 0.0049, 0.9679], ["Si", 0.905, 0.4855, 0.5167], ["O", 0.5248, 0.948, 0.6297], ["O", 0.772, 0.9535, 0.9232], ["Si", 0.0221, 0.5541, 0.7905], ["O", 0.4293, 0.6825, 0.5185], ["Si", 0.8209, 0.5254, 0.6248], ["Si", 0.7225, 0.9968, 0.7663], ["O", 0.9379, 0.6457, 0.7772], ["N", 0.4314, 0.8812, 0.7815], ["Si", 0.9565, 0.3633, 0.5902], ["Si", 0.4853, 0.9431, 0.7421], ["N", 0.1574, 0.15, 0.4585], ["O", 0.8725, 0.8259, 0.7218], ["O", 0.4783, 0.7076, 0.9569], ["Si", 0.3353, 0.3406, 0.6026], ["O", 0.1667, 0.8737, 0.7685], ["Ga", 0.3573, 0.265, 0.9145], ["O", 0.8393, 0.4062, 0.6065], ["O", 0.076, 0.8824, 0.701], ["Si", 0.9003, 0.2987, 0.6993], ["Si", 0.3042, 0.9941, 0.9248], ["O", 0.9547, 0.4437, 0.4769], ["Si", 0.9351, 0.7283, 0.4876], ["O", 0.2966, 0.6986, 0.5758], ["Si", 0.8889, 0.9281, 0.941], ["O", 0.3127, 0.1072, 0.8978], ["Si", 0.8465, 0.9127, 0.832], ["O", 0.689, 0.1444, 0.9068], ["Ga", 0.9243, 0.1153, 0.881], ["O", 0.4127, 0.381, 0.7212], ["Si", 0.1162, 0.3907, 0.7254], ["Si", 0.9168, 0.935, 0.5333], ["O", 0.9595, 0.0511, 0.6871], ["Si", 0.3226, 0.0835, 0.706], ["O", 0.4479, 0.0697, 0.5568], ["O", 0.4498, 0.4359, 0.4906], ["O", 0.5086, 0.6689, 0.7928], ["Si", 0.1406, 0.2662, 0.8001], ["Si", 0.6279, 0.8954, 0.6069], ["O", 0.59, 0.543, 0.9172], ["O", 0.1109, 0.1361, 0.6445], ["Ga", 0.5634, 0.7158, 0.509], ["Si", 0.0853, 0.076, 0.9306], ["Ga", 0.211, 0.0965, 0.8572], ["O", 0.4193, 0.3795, 0.7962], ["O", 0.1701, 0.9755, 0.9252], ["O", 0.3967, 0.3679, 0.5619], ["Si", 0.99, 0.1742, 0.5392], ["O", 0.8763, 0.8874, 0.5739], ["Si", 0.3744, 0.6775, 0.6125], ["O", 0.9385, 0.2851, 0.9534], ["O", 0.6151, 0.9462, 0.7476], ["O", 0.925, 0.0555, 0.6155], ["O", 0.6966, 0.6767, 0.7559], ["Si", 0.6255, 0.6546, 0.5967], ["O", 0.2399, 0.431, 0.6077], ["N", 0.3816, 0.7857, 0.6444], ["N", 0.5891, 0.4832, 0.7551], ["O", 0.0878, 0.139, 0.8871], ["N", 0.936, 0.6441, 0.8749], ["O", 0.4959, 0.6406, 0.5961], ["O", 0.0333, 0.6673, 0.465], ["O", 0.4036, 0.4056, 0.9944], ["O", 0.6092, 0.8888, 0.5616], ["O", 0.7479, 0.5304, 0.8622], ["Si", 0.325, 0.7517, 0.5334], ["N", 0.8689, 0.6257, 0.5135], ["Ga", 0.4103, 0.6782, 0.6822], ["O", 0.4604, 0.2216, 0.947], ["O", 0.055, 0.4589, 0.9483], ["O", 0.3414, 0.0181, 0.664], ["Ga", 0.7707, 0.1433, 0.5062], ["O", 0.8704, 0.0372, 0.8418], ["O", 0.6888, 0.0945, 0.7945], ["O", 0.2645, 0.9906, 0.5912], ["Ga", 0.0878, 0.6565, 0.8666], ["O", 0.7707, 0.4571, 0.523], ["O", 0.2682, 0.0668, 0.5192], ["O", 0.63, 0.2395, 0.8407], ["O", 0.1789, 0.3701, 0.8259], ["O", 0.2134, 0.161, 0.8117], ["Si", 0.9781, 0.6044, 0.6522], ["O", 0.0802, 0.4881, 0.7561], ["O", 0.1128, 0.2149, 0.5313], ["O", 0.1001, 0.5583, 0.6483], ["O", 0.3824, 0.8772, 0.4568], ["Si", 0.9327, 0.4121, 0.9406], ["Ga", 0.8323, 0.7221, 0.7539], ["O", 0.1767, 0.7618, 0.8833], ["O", 0.911, 0.8632, 0.6481], ["O", 0.8011, 0.0434, 0.7342], ["O", 0.2341, 0.7429, 0.5004], ["O", 0.8377, 0.4805, 0.9609], ["N", 0.207, 0.3989, 0.6866], ["O", 0.3968, 0.3488, 0.6449], ["Si", 0.8797, 0.5229, 0.8647], ["O", 0.5546, 0.8119, 0.8461], ["O", 0.4653, 0.8844, 0.7012]]}, "structure_after_r2scan": {"lattice_angstrom": [[12.272, 0.0, 0.0], [0.0, 12.272, 0.0], [0.0, 0.0, 34.96]], "sites_fractional": [["Ga", 0.0591, 0.0423, 0.432], ["Ga", 0.2324, 0.2418, 0.4297], ["Ga", 0.9882, 0.5243, 0.4376], ["Ga", 0.2742, 0.7731, 0.4476], ["Ga", 0.4802, 0.9695, 0.4415], ["Ga", 0.751, 0.2406, 0.4258], ["Ga", 0.5186, 0.4948, 0.4502], ["Ga", 0.7109, 0.7246, 0.4408], ["Sb", 0.1257, 0.3978, 0.3962], ["Sb", 0.3828, 0.1231, 0.397], ["Sb", 0.1296, 0.8643, 0.3991], ["Sb", 0.3821, 0.622, 0.4039], ["Sb", 0.62, 0.3786, 0.3949], ["Sb", 0.895, 0.1242, 0.3916], ["Sb", 0.6231, 0.8751, 0.3953], ["Sb", 0.8528, 0.6204, 0.3909], ["Ga", 0.0107, 0.2624, 0.3503], ["Ga", 0.2498, 0.9976, 0.3531], ["Ga", 0.9927, 0.746, 0.3529], ["Ga", 0.2615, 0.5094, 0.3526], ["Ga", 0.4989, 0.2479, 0.351], ["Ga", 0.7519, 0.9979, 0.3515], ["Ga", 0.4966, 0.7467, 0.3534], ["Ga", 0.7443, 0.4934, 0.3479], ["Sb", 0.125, 0.125, 0.3072], ["Sb", 0.375, 0.375, 0.3072], ["Sb", 0.125, 0.625, 0.3072], ["Sb", 0.375, 0.875, 0.3072], ["Sb", 0.625, 0.125, 0.3072], ["Sb", 0.875, 0.375, 0.3072], ["Sb", 0.625, 0.625, 0.3072], ["Sb", 0.875, 0.875, 0.3072], ["Ga", 0.0, 0.0, 0.2633], ["Ga", 0.25, 0.25, 0.2633], ["Ga", 0.0, 0.5, 0.2633], ["Ga", 0.25, 0.75, 0.2633], ["Ga", 0.5, 0.0, 0.2633], ["Ga", 0.75, 0.25, 0.2633], ["Ga", 0.5, 0.5, 0.2633], ["Ga", 0.75, 0.75, 0.2633], ["Sb", 0.125, 0.375, 0.2194], ["Sb", 0.375, 0.125, 0.2194], ["Sb", 0.125, 0.875, 0.2194], ["Sb", 0.375, 0.625, 0.2194], ["Sb", 0.625, 0.375, 0.2194], ["Sb", 0.875, 0.125, 0.2194], ["Sb", 0.625, 0.875, 0.2194], ["Sb", 0.875, 0.625, 0.2194], ["Ga", 0.0, 0.25, 0.1755], ["Ga", 0.25, 0.0, 0.1755], ["Ga", 0.0, 0.75, 0.1755], ["Ga", 0.25, 0.5, 0.1755], ["Ga", 0.5, 0.25, 0.1755], ["Ga", 0.75, 0.0, 0.1755], ["Ga", 0.5, 0.75, 0.1755], ["Ga", 0.75, 0.5, 0.1755], ["Sb", 0.125, 0.125, 0.1316], ["Sb", 0.375, 0.375, 0.1316], ["Sb", 0.125, 0.625, 0.1316], ["Sb", 0.375, 0.875, 0.1316], ["Sb", 0.625, 0.125, 0.1316], ["Sb", 0.875, 0.375, 0.1316], ["Sb", 0.625, 0.625, 0.1316], ["Sb", 0.875, 0.875, 0.1316], ["Ga", 0.9965, 0.0044, 0.0869], ["Ga", 0.2434, 0.2569, 0.0879], ["Ga", 0.0044, 0.4958, 0.086], ["Ga", 0.2477, 0.7549, 0.088], ["Ga", 0.4949, 0.002, 0.0871], ["Ga", 0.7489, 0.2543, 0.0856], ["Ga", 0.5055, 0.493, 0.0864], ["Ga", 0.7476, 0.7499, 0.0893], ["Sb", 0.1248, 0.3719, 0.0379], ["Sb", 0.3757, 0.1419, 0.0449], ["Sb", 0.1276, 0.8848, 0.0413], ["Sb", 0.3687, 0.62, 0.0478], ["Sb", 0.6251, 0.3703, 0.0375], ["Sb", 0.869, 0.1242, 0.0414], ["Sb", 0.6156, 0.865, 0.0455], ["Sb", 0.8732, 0.626, 0.0451], ["Ga", 0.0066, 0.2289, 0.9943], ["Ga", 0.2326, 0.042, 0.0021], ["Ga", 0.9514, 0.7994, 0.0122], ["Ga", 0.2815, 0.4843, 0.9994], ["Ga", 0.4634, 0.2767, 0.9928], ["Ga", 0.747, 0.9787, 0.0038], ["Ga", 0.5139, 0.7123, 0.0049], ["Ga", 0.7449, 0.5151, 0.9982], ["Si", 0.2627, 0.8263, 0.8663], ["Si", 0.8486, 0.9203, 0.6156], ["Si", 0.4132, 0.4013, 0.8378], ["Si", 0.3344, 0.9835, 0.549], ["O", 0.6753, 0.5363, 0.6138], ["Si", 0.399, 0.3208, 0.5134], ["O", 0.8929, 0.5937, 0.6072], ["Si", 0.6915, 0.2274, 0.8745], ["O", 0.926, 0.811, 0.9132], ["Si", 0.1672, 0.4514, 0.9273], ["O", 0.4747, 0.6384, 0.7166], ["O", 0.3346, 0.7641, 0.8323], ["Si", 0.53, 0.1068, 0.5253], ["O", 0.2368, 0.5339, 0.9526], ["Ga", 0.2254, 0.0849, 0.6159], ["O", 0.5324, 0.4542, 0.8469], ["Si", 0.6306, 0.8213, 0.8778], ["O", 0.8522, 0.5011, 0.6639], ["O", 0.9611, 0.4152, 0.5474], ["Si", 0.319, 0.3201, 0.6832], ["Si", 0.1324, 0.4205, 0.638], ["N", 0.9437, 0.0369, 0.9245], ["Si", 0.4786, 0.3604, 0.7549], ["O", 0.7743, 0.8866, 0.7852], ["Si", 0.2032, 0.1544, 0.5011], ["O", 0.9854, 0.3625, 0.7014], ["N", 0.5705, 0.2556, 0.7562], ["O", 0.0284, 0.3569, 0.6194], ["O", 0.1424, 0.2823, 0.7521], ["Si", 0.1911, 0.4801, 0.838], ["O", 0.7209, 0.9355, 0.6247], ["O", 0.6644, 0.3423, 0.8942], ["Ga", 0.6813, 0.3639, 0.7408], ["N", 0.1102, 0.5764, 0.8168], ["O", 0.4017, 0.0396, 0.7323], ["Si", 0.9194, 0.0627, 0.7267], ["O", 0.3362, 0.8777, 0.9], ["O", 0.9132, 0.1924, 0.7328], ["O", 0.1911, 0.0201, 0.7173], ["O", 0.6406, 0.0264, 0.9688], ["O", 0.3653, 0.86, 0.5379], ["Si", 0.5837, 0.6424, 0.9384], ["O", 0.3863, 0.3022, 0.8655], ["Si", 0.8806, 0.7625, 0.8728], ["O", 0.9859, 0.0168, 0.5397], ["O", 0.1125, 0.1259, 0.9689], ["Ga", 0.6515, 0.9222, 0.5145], ["Si", 0.9723, 0.1068, 0.646], ["N", 0.8666, 0.8915, 0.9838], ["O", 0.1485, 0.5055, 0.8831], ["O", 0.9691, 0.6719, 0.6805], ["O", 0.6361, 0.744, 0.615], ["Ga", 0.88, 0.3, 0.817], ["O", 0.487, 0.2226, 0.5109], ["O", 0.6275, 0.8054, 0.4843], ["N", 0.758, 0.8178, 0.8576], ["Si", 0.7201, 0.5643, 0.5114], ["O", 0.2995, 0.189, 0.6895], ["O", 0.2875, 0.2002, 0.5945], ["O", 0.2286, 0.9387, 0.8402], ["O", 0.3209, 0.4983, 0.8404], ["Si", 0.9472, 0.799, 0.687], ["O", 0.8385, 0.7726, 0.4609], ["O", 0.2174, 0.3306, 0.9224], ["O", 0.2845, 0.2637, 0.4953], ["O", 0.3312, 0.5695, 0.6412], ["Si", 0.4589, 0.7646, 0.8108], ["O", 0.7977, 0.9675, 0.5097], ["O", 0.9166, 0.4566, 0.8187], ["O", 0.9412, 0.2143, 0.5752], ["O", 0.6917, 0.1699, 0.4641], ["O", 0.9001, 0.2138, 0.6572], ["O", 0.8248, 0.2247, 0.8617], ["O", 0.9431, 0.8239, 0.8356], ["Si", 0.4125, 0.8899, 0.6539], ["Si", 0.5561, 0.6045, 0.7514], ["O", 0.9049, 0.4142, 0.891], ["Ga", 0.2825, 0.8898, 0.7923], ["Si", 0.6485, 0.2081, 0.7915], ["O", 0.5431, 0.0141, 0.4904], ["O", 0.9001, 0.1826, 0.504], ["O", 0.7579, 0.2936, 0.7868], ["O", 0.6544, 0.1089, 0.5411], ["Si", 0.6561, 0.0116, 0.9238], ["O", 0.647, 0.6235, 0.9798], ["Si", 0.1045, 0.9319, 0.7344], ["N", 0.633, 0.5921, 0.4729], ["Si", 0.6267, 0.4614, 0.8789], ["O", 0.5796, 0.9344, 0.8962], ["O", 0.9674, 0.813, 0.5137], ["O", 0.6455, 0.6269, 0.5464], ["O", 0.7691, 0.3307, 0.7025], ["O", 0.0027, 0.2281, 0.8089], ["O", 0.0033, 0.9983, 0.7546], ["O", 0.6435, 0.7273, 0.9099], ["O", 0.3308, 0.9965, 0.9655], ["Si", 0.8888, 0.4644, 0.5125], ["O", 0.5128, 0.927, 0.6274], ["O", 0.7652, 0.9413, 0.9184], ["Si", 0.0063, 0.5407, 0.7876], ["O", 0.4144, 0.6629, 0.5134], ["Si", 0.8004, 0.5003, 0.6203], ["Si", 0.7126, 0.9822, 0.7599], ["O", 0.9173, 0.6285, 0.7743], ["N", 0.4264, 0.8684, 0.7791], ["Si", 0.9399, 0.3425, 0.5858], ["Si", 0.473, 0.9272, 0.7382], ["N", 0.1488, 0.1384, 0.457], ["O", 0.8527, 0.8072, 0.7187], ["O", 0.4735, 0.6971, 0.9544], ["Si", 0.3214, 0.325, 0.599], ["O", 0.1662, 0.8589, 0.7657], ["Ga", 0.3468, 0.2588, 0.913], ["O", 0.8205, 0.3829, 0.6009], ["O", 0.0618, 0.849, 0.7019], ["Si", 0.8866, 0.2775, 0.6975], ["Si", 0.2926, 0.9854, 0.9227], ["O", 0.9364, 0.4236, 0.4723], ["Si", 0.925, 0.7091, 0.4874], ["O", 0.2817, 0.6849, 0.5709], ["Si", 0.8818, 0.9175, 0.937], ["O", 0.3032, 0.0989, 0.8958], ["Si", 0.8338, 0.8985, 0.8272], ["O", 0.6741, 0.1283, 0.9028], ["Ga", 0.9152, 0.1003, 0.8762], ["O", 0.3938, 0.361, 0.7185], ["Si", 0.1003, 0.3768, 0.7227], ["Si", 0.9049, 0.914, 0.5331], ["O", 0.9677, 0.0354, 0.6852], ["Si", 0.3056, 0.0643, 0.7014], ["O", 0.4461, 0.0534, 0.5558], ["O", 0.4388, 0.4181, 0.4862], ["O", 0.4911, 0.6527, 0.7897], ["Si", 0.128, 0.2549, 0.7977], ["Si", 0.6178, 0.8741, 0.6058], ["O", 0.5811, 0.5284, 0.9151], ["O", 0.0981, 0.123, 0.6359], ["Ga", 0.5481, 0.6952, 0.5028], ["Si", 0.0752, 0.0699, 0.9277], ["Ga", 0.2034, 0.0895, 0.855], ["O", 0.4058, 0.3646, 0.7933], ["O", 0.159, 0.9682, 0.9225], ["O", 0.3827, 0.3561, 0.5586], ["Si", 0.9843, 0.15, 0.5374], ["O", 0.8593, 0.8684, 0.5733], ["Si", 0.3574, 0.6613, 0.6078], ["O", 0.9325, 0.2781, 0.9517], ["O", 0.6032, 0.938, 0.7406], ["O", 0.9062, 0.0373, 0.6148], ["O", 0.6741, 0.664, 0.7502], ["Si", 0.6081, 0.6328, 0.5926], ["O", 0.2206, 0.4097, 0.604], ["N", 0.3655, 0.7678, 0.6406], ["N", 0.5718, 0.4669, 0.7508], ["O", 0.0792, 0.131, 0.8837], ["N", 0.9236, 0.6314, 0.8712], ["O", 0.4783, 0.622, 0.5918], ["O", 0.024, 0.6485, 0.4653], ["O", 0.4023, 0.4083, 0.99], ["O", 0.6063, 0.8777, 0.5605], ["O", 0.7356, 0.5153, 0.8589], ["Si", 0.3157, 0.739, 0.5291], ["N", 0.8546, 0.6045, 0.5108], ["Ga", 0.3914, 0.6593, 0.6775], ["O", 0.449, 0.2173, 0.9457], ["O", 0.0442, 0.4554, 0.9447], ["O", 0.3287, 0.999, 0.66], ["Ga", 0.7646, 0.1277, 0.5056], ["O", 0.8608, 0.0229, 0.8366], ["O", 0.6837, 0.0816, 0.7879], ["O", 0.2586, 0.9725, 0.5864], ["Ga", 0.0756, 0.6453, 0.8636], ["O", 0.7546, 0.4365, 0.5185], ["O", 0.2715, 0.049, 0.5148], ["O", 0.6168, 0.219, 0.8364], ["O", 0.1638, 0.3595, 0.8234], ["O", 0.2033, 0.1514, 0.8089], ["Si", 0.9554, 0.5794, 0.6492], ["O", 0.0644, 0.4757, 0.7527], ["O", 0.1099, 0.186, 0.532], ["O", 0.0802, 0.5398, 0.6449], ["O", 0.3877, 0.8646, 0.4542], ["Si", 0.9236, 0.4038, 0.938], ["Ga", 0.811, 0.7071, 0.7519], ["O", 0.1632, 0.7533, 0.879], ["O", 0.9099, 0.8445, 0.646], ["O", 0.795, 0.0217, 0.7277], ["O", 0.2247, 0.7429, 0.4963], ["O", 0.8277, 0.4724, 0.9576], ["N", 0.1892, 0.3813, 0.6831], ["O", 0.3797, 0.3342, 0.6418], ["Si", 0.8675, 0.5095, 0.8619], ["O", 0.5441, 0.7907, 0.8441], ["O", 0.449, 0.8643, 0.6983]]}, "definitions": "The barrier for holes is the channel's valence edge less the insulator's, and that for electrons is the insulator's conduction edge less the channel's. By our own rule, the glass's valence edge passes over one filled level for every 20 anions, which in oxides usually puts it 0.2 to 0.7 eV under the highest, and with nitrogen can put it further. Its conduction edge passes over up to as many empty levels that are spread over fewer than ten atoms.", "run_times": ["r²SCAN and HSE06 on the channel's crystal in our DFT code (8 atoms): 64 s on 16 vCPUs (AMD EPYC).", "melt, quench and vibrations of the glass with PET-MAD, 6 runs (118 atoms): 3,017 to 3,439 s each on 4 vCPUs (AMD EPYC).", "r²SCAN relaxation of the glass in our DFT code, 6 runs (118 atoms): 112 to 218 s each on 16 vCPUs (AMD EPYC).", "levels of the glass in our DFT code, once with HSE06 and twice with dielectric-dependent PBE0, 6 runs (118 atoms): 243 to 452 s each on 16 vCPUs (AMD EPYC, Intel Xeon).", "melt and quench of the insulator on the channel with PET-MAD, 10 runs (282 atoms): 706 to 1,821 s each on 16 vCPUs (AMD EPYC, Intel Xeon).", "r²SCAN relaxation of the stack in our DFT code, 10 runs (282 atoms): 394 to 677 s each on 16 vCPUs (AMD EPYC, Intel Xeon)."]}